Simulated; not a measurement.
{"formula": "FeCo5", "space_group": "Cmmm", "property": "optical response and colour of a metal", "method": {"name": "r²SCAN", "program": "dft", "known_error": "In our tests on 21 metals, its reflectance near 633 nm missed the measured one by 4 percentage points in the median, but by 19 to 28 in copper, TiN and AuAl₂, and in an earlier test by 38 in VN."}, "notes": ["The spectrum is that of independent particles, without local fields or spin–orbit coupling. The free electrons' damping isn't calculated, but taken as 0.1 eV. The transitions between bands are smeared by 0.1 eV, and their lifetimes, which would smooth peaks and dips, are left out.", "A reflectance is a flat surface's at normal incidence, and the colour is that of its mirror reflection in daylight. They and ε are means over polarisations. The film is free-standing and has that mean ε, and the sunlight is AM1.5G. The sphere is far smaller than the wavelength, and a value for a range is a mean over photon energy. The dip is the lowest clear local minimum from 390 to 750 nm, and its place is only rough.", "These are the figures of the magnetic order that is given, and can change much with that order. The plasma energy and colour can be far off if the moments are false.", "The lowest plasmon is taken as the first energy at which ε₁ rises through zero with an ε₂ under 2, or under 5 if that zero is sharp. The strongest peak of energy loss can lie far higher. Over 8 eV ε₁ often grazes zero, so the plasmon can be many eV wide, and another zero could have counted. Its energy hasn't been tested against measurement.", "The remaining notes are on the crystal's structure and ground state.", "r²SCAN puts the magnetic metals Cr, Fe and Co too low in energy beside many of their compounds, so one that has been made can seem unstable, most of all where that element is among its competing phases.", "r²SCAN can give a metal moments that are too large, or that the real one lacks, and can choose the wrong order."], "structure": {"cell": {"a": 3.508, "b": 10.685, "c": 3.518}, "sites": [["Fe", "2a", 0, 0, 0], ["Co", "2c", 0.5, 0, 0.5], ["Co", "4i", 0, 0.3293, 0], ["Co", "4j", 0, 0.1695, 0.5]], "relaxed_in": "r²SCAN", "starting_structure": "a calculated one from the Alexandria database"}, "values": {"unscreened_plasma_energy_of_free_electrons_eV": 7.16, "least_unscreened_plasma_energy_over_polarisations_eV": 6.82, "polarisation_of_plasmon_and_onset": "none, as they are those of the mean ε", "lowest_plasmon_eV": 12.05, "interband_onset_eV": null, "reflectance_percent": {"450 nm": 55, "550 nm": 63, "633 nm": 63, "650 nm": 64}, "permittivity_at_633_nm": {"ε1": -8.0, "ε2": 24}, "dip_in_reflectance": {"wavelength_nm": 440, "reflectance_percent": 55}, "interband_ε2": {"0.5 eV": 56, "0.75 eV": 36, "1 eV": 25, "1.25 eV": 23, "1.5 eV": 23, "2 eV": 23, "3 eV": 16, "5 eV": 4.4}, "plasmonic_quality_−ε1/ε2_at_633_nm": 0.34, "colour_CIELAB": {"L*": 83, "a*": -2, "b*": 6, "C*": 6}, "sunlight_absorbed_by_an_opaque_piece_percent": 31, "daylight_through_a_10_nm_film_percent": 20, "width_of_hyperbolic_range_eV": 0.0, "absorption_of_a_small_sphere_in_water_um2_per_um3": {"400 to 700 nm": 14, "700 to 1350 nm": 4.4}, "mean_interband_ε2_from_800_to_2500_nm": 30}, "ground_state": {"method": "r²SCAN", "program": "dft", "energy_above_hull_meV_per_atom": 59, "magnetic_order": "ferromagnetic"}, "notes_on_the_results": {"notes": ["The free electrons' plasma energy is 7.16 eV (7.3 along a, 6.8 along b and 7.3 along c). With the transitions between bands, the lowest plasmon lies at 12.05 eV, where the mean ε₁ rises through zero and ε₂, with the free electrons' part, is 1.7.", "Up to 8 eV, the mean ε₂ of the transitions between bands has a local peak of 5.5 at 7.4 eV. It is already over 1 at 0.3 eV, the lowest energy that is looked at, so no onset is given. A clear window, in which it stays under 1 just above the plasmon, is looked for only where the plasmon lies under 5 eV.", "The absorption of a small sphere of it in water has no strong, clear peak between 0.5 and 5 eV, but rises to 114 μm² per μm³ by 5 eV. The sphere's plasmon needs ε₁ near −3.5 and a small ε₂."]}, "run_times": {"this_property": ["r²SCAN single point with independent-particle optics (6 atoms, 1,344 k-points, 53 empty bands, spin-polarised): 82 min on 4 vCPUs (AMD EPYC)."]}}